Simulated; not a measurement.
{"formula": "Rb2PbPuTe4", "space_group": "P2/m", "property": "band gap", "method": {"name": "HSE06, without phonons or spin–orbit coupling", "program": "dft", "known_error": "In our tests HSE06 left no gap in two magnets that are measured to have one of about 1 eV or more."}, "notes": ["The calculation keeps the crystal's symmetry, so it could miss a gap that needs orbitals or charges to order, or atoms to pair.", "The remaining notes are on the crystal's structure and ground state.", "A partly filled 5f shell has several states in r²SCAN, and a calculation can end in one that is up to 0.1 eV per atom above the lowest, with another gap and another ranking of the magnetic orders.", "The ground state's two gaps alone don't show whether spin–orbit coupling has inverted the bands.", "r²SCAN+rVV10 can choose the wrong magnetic order, or give one to a crystal that really has none."], "caution": "Some of these results are doubtful; see the notes after them.", "values": {"band_gap_eV": 0.0}, "structure": {"cell": {"a": 8.028, "b": 4.632, "c": 8.744, "beta": 107.52}, "sites": [["Rb", "1a", 0, 0, 0], ["Rb", "1e", 0.5, 0.5, 0], ["Pb", "1f", 0, 0.5, 0.5], ["Pu", "1g", 0.5, 0, 0.5], ["Te", "2m", 0.2531, 0, 0.7047], ["Te", "2n", 0.2798, 0.5, 0.2998]], "relaxed_in": "r²SCAN+rVV10", "starting_structure": "a calculated one from the Alexandria database"}, "ground_state": {"method": "r²SCAN+rVV10", "program": "dft", "energy_above_hull_meV_per_atom": 29, "band_gap_eV": 0.21, "band_gap_with_spin_orbit_eV": 0.23, "magnetic_order": "antiferromagnetic"}, "notes_on_the_results": {"notes": ["HSE06 closes the semilocal gap, though in our runs on magnetic salts it nearly always widened so narrow a gap, so its electrons may have settled in another state.", "The valence and conduction bands overlap, by at least 0.28 eV.", "The remaining notes are on the crystal's structure and ground state.", "The ground state's moments on plutonium are the spins alone, without the orbital moments that spin–orbit coupling brings. The real moments on plutonium, and their order, may be quite different, or they may vanish."]}, "run_times": {"this_property": ["HSE06 single point with band energies, 4 runs (16 atoms, 18 k-points, bands at 10 k-points, spin-polarised): 18 to 32 min each on 32 vCPUs (Intel Xeon), summing to 1.7 h.", "PBEsol+U single point, 3 runs (16 atoms, 6 k-points, spin-polarised): 41 to 83 s each on 4 vCPUs (Intel Xeon), summing to 3.4 min.", "PBEsol+U search for the lowest filling of the orbitals (16 atoms, 6 k-points, spin-polarised, light settings): 8.3 min on 4 vCPUs (Intel Xeon).", "Together these used 55 vCPU-hours."]}}